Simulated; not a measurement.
{"formula": "SrPd2Sb2", "space_group": "P4/nmm", "property": "phonon spectrum", "method": {"name": "harmonic phonons by finite displacements in r²SCAN", "program": "Our DFT code for the forces and phonopy 4.13 for the interpolation, with our own scripts for the force constants and sums", "known_error": "In our tests of r²SCAN, 11 of 136 crystals with a measured structure had an imaginary mode, and in 7 crystals whose lowest mode was at 20i to 73i cm⁻¹, VASP's lay within 9 cm⁻¹ of it."}, "notes": ["The electrons are smeared by 0.15 eV, which weakens any anomaly that comes from the Fermi surface.", "The zone's boundary is listed only where a wave doubles the cell.", "The k-points can move a metal's low modes far: in our tests a denser mesh raised one by half in one metal, and made a large imaginary one real in another.", "A negative frequency is an imaginary one.", "Wavevectors q are in the reciprocal axes of the conventional cell.", "The values leave out spin–orbit coupling."], "caution": "Some of these results are doubtful; see the notes after them.", "values": {"has_imaginary_modes": null, "highest_frequency_cm-1": 181, "optical_frequencies_at_gamma_cm-1": [17, 17, 47, 47, 51, 51, 90, 90, 98, 100, 100, 101, 102, 104, 105, 111, 146, 146, 155, 155, 155, 155, 155, 162, 162, 178, 178], "frequencies_at_zone_boundary_cm-1": {"Z": [-4, -4, 28, 28, 38, 38, 56, 60, 60, 62, 93, 93, 94, 98, 98, 101, 103, 107, 134, 146, 146, 151, 155, 155, 156, 156, 163, 163, 180, 181], "X": [39, 39, 51, 51, 59, 59, 72, 72, 89, 89, 95, 95, 95, 95, 105, 105, 112, 112, 139, 139, 144, 144, 153, 153, 156, 156, 159, 159, 181, 181], "R": [40, 40, 47, 47, 57, 57, 80, 80, 86, 86, 91, 91, 95, 95, 105, 105, 112, 112, 139, 139, 143, 143, 153, 153, 155, 155, 159, 159, 181, 181], "A": [52, 52, 55, 55, 70, 70, 89, 89, 92, 92, 95, 95, 101, 101, 105, 105, 108, 108, 115, 115, 135, 135, 143, 143, 152, 152, 157, 157, 180, 180], "M": [52, 52, 56, 56, 73, 73, 90, 90, 95, 95, 97, 97, 102, 102, 104, 104, 107, 107, 113, 113, 139, 139, 142, 142, 152, 152, 156, 156, 180, 180]}, "dispersion_cm-1": {"(ζ, 0, 0)": {"ζ = 0": [0, 0, 0, 17, 17, 47, 47, 51, 51, 89, 89, 98, 100, 100, 101, 102, 104, 105, 111, 146, 146, 155, 155, 155, 155, 155, 162, 162, 178, 178], "ζ = 1/4*": [28, 29, 30, 53, 54, 56, 56, 64, 68, 89, 90, 91, 96, 96, 98, 105, 111, 111, 119, 146, 150, 151, 151, 154, 154, 155, 160, 161, 179, 180], "ζ = 1/2": [39, 39, 51, 51, 59, 59, 72, 72, 89, 89, 95, 95, 95, 95, 105, 105, 112, 112, 139, 139, 144, 144, 153, 153, 156, 156, 159, 159, 181, 181]}, "(ζ, ζ, 0)": {"ζ = 0": [0, 0, 0, 17, 17, 47, 47, 51, 51, 89, 89, 98, 100, 100, 101, 102, 104, 105, 111, 146, 146, 155, 155, 155, 155, 155, 162, 162, 178, 178], "ζ = 1/4*": [35, 50, 50, 57, 60, 61, 61, 77, 78, 89, 91, 93, 95, 97, 100, 105, 111, 111, 116, 143, 147, 148, 150, 151, 151, 153, 156, 164, 179, 180], "ζ = 1/2": [52, 52, 56, 56, 73, 73, 90, 90, 95, 95, 97, 97, 102, 102, 104, 104, 107, 107, 113, 113, 139, 139, 142, 142, 152, 152, 156, 156, 180, 180]}, "(0, 0, ζ)": {"ζ = 0": [0, 0, 0, 17, 17, 47, 47, 51, 51, 89, 89, 98, 100, 100, 101, 102, 104, 105, 111, 146, 146, 155, 155, 155, 155, 155, 162, 162, 178, 178], "ζ = 1/4*": [-8, -8, 24, 24, 31, 42, 42, 56, 56, 83, 91, 91, 97, 99, 99, 101, 104, 105, 126, 146, 146, 153, 155, 155, 156, 156, 162, 162, 179, 180], "ζ = 1/2": [-4, -4, 28, 28, 38, 38, 56, 60, 60, 62, 93, 93, 94, 98, 98, 101, 103, 107, 134, 146, 146, 151, 155, 155, 156, 156, 163, 163, 180, 181]}}, "density_of_states": {"bin_width_cm-1": 10, "percent_of_modes": [0, 0, 1, 3, 6, 7, 4, 4, 6, 16, 9, 4, 2, 3, 10, 15, 3, 3, 4], "percent_imaginary": "<0.1"}, "mean_frequency_cm-1": null, "zero_point_energy_meV_per_atom": null, "vibrational_entropy_J_per_K_mol_atoms": null, "isochoric_heat_capacity_J_per_K_mol_atoms": null}, "structure": {"origin_choice": 2, "cell": {"a": 4.667, "c": 10.771}, "sites": [["Sr", "2c", 0.25, 0.25, 0.2407], ["Pd", "2a", 0.75, 0.25, 0], ["Pd", "2c", 0.25, 0.25, 0.6279], ["Sb", "2b", 0.75, 0.25, 0.5], ["Sb", "2c", 0.25, 0.25, 0.8735]], "relaxed_in": "r²SCAN", "starting_structure": "a calculated one from the Materials Project"}, "ground_state": {"method": "r²SCAN", "program": "our DFT code", "energy_above_hull_meV_per_atom": 0, "magnetic_order": "none"}, "notes_on_the_results": {"notes": ["The force constants are from frozen waves at 6 distinct wavevectors, on a superlattice that is at least 9 Å across. The softest waves were calculated again with more k-points. One more wave was calculated, where the interpolation was imaginary.", "It isn't settled whether any mode is imaginary. The lowest calculated mode is 7i cm⁻¹ at q = (0, 0, 1/3). That mode's stiffness is within the calculation's noise of zero. It has 50% of its kinetic energy on Pd and 42% on Sb, and moves the atoms mostly perpendicular to c. Pd moves furthest.", "The sums over the modes don't count as values, since they need every mode to be real, which is in doubt. With every imaginary mode taken as a real one of the same size, the sums over the zone give a mean frequency of 108 cm⁻¹, a zero-point energy of 20.1 meV per atom, and at 298 K an entropy of 43.9 and a heat capacity of 24.3 J/(K·mol of atoms). The lowest gap in the spectrum runs from 164 to 178 cm⁻¹.", "The dispersion's lines are in the reciprocal axes of the conventional cell, and run from Γ up to the wave that doubles the primitive cell. A point with * is interpolated, which is least sure for the lowest branches, and can make a real mode imaginary. On a superlattice under 10 Å across, a low mode with * can be off by half or more, as one was in our test of HfVGe. Here the interpolation may well make the lowest modes too soft."]}, "run_times": {"this_property": ["Our DFT code, r²SCAN single point, 3 runs (10 atoms): from 33 s (256 k-points) to 86 s (576 k-points) on 4 vCPUs (Intel Xeon), summing to 2.8 min.", "Our DFT code, r²SCAN single point, 42 runs: from 21 s (10 atoms, 256 k-points) to 3.1 min (30 atoms, 98 k-points) on 16 vCPUs, summing to 60 min.", "phonopy, phonon spectrum and thermal properties from given force constants (10 atoms): 1 s on 4 vCPUs (AMD EPYC).", "phonopy, phonon density of states from given force constants (10 atoms): 2 s on 4 vCPUs (AMD EPYC).", "phonopy, phonon dispersion from given force constants (10 atoms): 2 s on 4 vCPUs (AMD EPYC).", "Together these used 16 vCPU-hours."]}}